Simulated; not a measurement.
{"formula": "U2Rh2In", "space_group": "P4/mbm", "property": "Bader charges", "method": {"name": "r²SCAN, with Bader's analysis of the density", "program": "our DFT code", "known_error": "In our tests on over 100 crystals, our DFT code's and VASP's mean charges of an element differed by 0.01 e in the median, and by about 0.3 e at most, in perchlorates, where our DFT code's match a calculation with all the electrons."}, "notes": ["A Bader charge is not an oxidation state: in a salt it's usually smaller, and in an alloy it also counts how the atoms share the space.", "Our own script averages the atoms' charges, and gives any maximum of the density on a bond between two like atoms of a non-metal or metalloid to those atoms.", "Electrons between the atoms, as in an electride, count as an atom's unless the density has a maximum there.", "The values leave out spin–orbit coupling.", "The remaining notes are on the crystal's structure and ground state.", "A partly filled 5f shell has several states in r²SCAN, and a calculation can end in one that is up to 0.1 eV per atom above the lowest, with another gap and another ranking of the magnetic orders. In our tests, r²SCAN's volumes for metals with moments on uranium ran from 4% too small to 7% too large.", "DFT can miss strong correlation in the 5f bands of uranium, so the real states at the Fermi level may be quite different.", "r²SCAN can give a metal moments that are too large, or that the real one lacks, and can choose the wrong order."], "caution": "The crystal's structure or ground state is in some doubt; see the notes after the results.", "values": {"mean_charges_e": {"U": 1.36, "Rh": -1.25, "In": -0.22}, "mean_basin_volumes_Å3": {"U": 20.6, "Rh": 20.7, "In": 22.7}}, "structure": {"cell": {"a": 7.621, "c": 3.627}, "sites": [["U", "4g", 0.1677, 0.6677, 0], ["Rh", "4h", 0.3615, 0.8615, 0.5], ["In", "2b", 0, 0, 0.5]], "relaxed_in": "r²SCAN", "starting_structure": "a calculated one from the Materials Project"}, "ground_state": {"method": "r²SCAN", "program": "our DFT code", "energy_above_hull_meV_per_atom": 23, "magnetic_order": "antiferromagnetic", "kind_of_order_is_decided_in_this_method": false}, "notes_on_the_results": {"notes": ["The remaining notes are on the crystal's structure and ground state.", "The ground state's moments on uranium are the spins alone, without the orbital moments that spin–orbit coupling brings. The real moments on uranium, and their order, may be quite different, and in many such metals they vanish.", "The magnetic order is undecided, since the lowest states are too close to rank with confidence."]}, "run_times": {"this_property": ["Our DFT code, r²SCAN single point with Bader charges (20 atoms, 256 k-points, spin-polarised): 3.5 min on 16 vCPUs (Intel Xeon)."]}}